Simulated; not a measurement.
{"property": "binding of a point defect to a dislocation", "host": "SiC", "host_structure": "zinc-blende", "dislocation": "90° Shockley partial", "burgers_vector": "1/6⟨112⟩, 1.78 Å long", "line": "⟨110⟩", "glide_plane": "{111}", "core": "C core", "form": "glide set, with the double-period reconstruction", "defect": "Cr in place of Si", "series": ["Substitutes for Si, and its vacancy, at the 90° Shockley partial (C core; double period) in 3C-SiC, by defect", "Cr in place of Si at the dislocations of 3C-SiC, by dislocation"], "definition": "The defect's energy in the perfect crystal less that at its best place found at the core, each over the same cell without it, so that a positive value means attraction. The defect is defined by the atoms added and removed, and may take any shape. The main value has the Fermi level at the middle of each method's own gap, and on each side the charge that HSE06 makes stable there, among those found. The cores' own bands keep their filling.", "cell": "A periodic cell of 576 atoms, 12.3 Å long along the line, has two straight dislocations of opposite sign, joined by a ribbon of intrinsic stacking fault. Each lies 15 Å from the nearest other, and the cell was strained to cancel its mean stress, except along the line. The two cores are chemically unlike. One dislocation takes the defect.", "method": "Plane-wave PAW DFT in our DFT code, at 0 K, with no vibrations or spin–orbit coupling. Every run has a cutoff of 330 eV (the middle of its fade, and below the program's default for many elements) and Gaussian smearing of 0.01 eV. r²SCAN relaxed the structures, at its own lattice. The values in HSE06 and a dielectric-dependent r²SCAN hybrid (15.3% exact exchange, which is 1/ε∞ in r²SCAN) are single points on those. Each supercell's energy follows our DFT code's search for lower electronic states, magnetic ones included. The reference is a perfect supercell of 576 atoms with the same length along the line. Forces are under 0.02 eV/Å, at the k-point (¼, ¼, ¼). Charged cells have Kumagai and Oba's correction, with r²SCAN's static permittivity (a mean of 9.8), and the two cells are aligned by the potential at the atoms farthest from the cores. A charge counts only where our own test finds its carriers bound to the defect, and not spread through the cell or along a core. A carrier that only a hybrid's own relaxation would trap is missed.", "search": "At the core the learned potential PET-OMat made 65 relaxations, from unlike sites and from random leaps. At each charge of the main search another learned potential relaxed 45 starts. DFT relaxed 17 structures: the lowest of those and some sites picked for their strain or bonding, and at other charges its own lowest and some with a bond opened. The perfect crystal was searched likewise, with 4 in DFT.", "known_errors": "This kind of calculation missed its small check against measurements. In Si, r²SCAN binds neutral O 44% and neutral B 90% more strongly than measured, and neutral Au 53% more weakly, though measurements average over sites. A weaker check of sites, mostly against images of nitride alloys, passed with 9 of 10: in eight cases in GaN, AlN and diamond (four from one experiment) r²SCAN puts the solute on the observed side of the core, as its size alone would, and in GaN it picks the dislocation that gathers more Al, but not the one that gathers more Mg. Binding energies in other hosts, and the charge levels, are unchecked. In 15 repeats, a cell with 1.8 times the atoms changed r²SCAN's binding by 0.025 eV (3%) on average, and by up to 0.08 eV (20%) for a charged dopant in GaAs. In 5, a longer line changed it by 0.016 eV (1%) on average. In 29 random cases, two searches from different seeds, one twice as wide and neither with exchanges of atoms, gave main values within 0.05 eV in 25. For a vacancy and an interstitial in SiC they differed by 0.6 and 0.7 eV (19 and 66%). In 6 cases the energy at some charge differed by over 0.1 eV, so the other charges and the levels are less sure. On 67 bindings in 14 semiconductors, r²SCAN in VASP differed by 0.024 eV (2%) on average, and at most by 0.18 eV (43%), for Cu in InP. That leaves out five in which VASP ended in another spin state, and those in which it gave no value. In 58 tests of r²SCAN, PBEsol and RPBE on small cells, these settings gave forces within 0.5% of those at 600 eV with the default cores.", "charge": {"at_the_core": 0, "in_the_perfect_crystal": 0}, "binding_energy_eV": {"r²SCAN": 0.69, "HSE06": 0.69, "dielectric-dependent r²SCAN hybrid": 0.7}, "agreement": "All find attraction. They span 0.01 eV, or 1% of their mean size.", "by_charge": {"+2": {"r²SCAN at the core": "leaves holes in a band", "r²SCAN in the perfect crystal": "4 C at 1.86 Å, 0.0 μB, and metastable, as freeing carriers to a band gains 0.33 eV"}, "+1": {"r²SCAN at the core": "leaves holes in a band", "r²SCAN in the perfect crystal": "4 C at 1.90 Å, 1.0 μB"}, "0": {"r²SCAN at the core": "4 C at 1.89–2.10 Å, 2.0 μB", "r²SCAN in the perfect crystal": "4 C at 1.95 Å, 2.0 μB", "binding_eV": {"r²SCAN": 0.69, "HSE06": 0.69}}, "−1": {"r²SCAN at the core": "4 C at 1.95–2.14 Å, 3.0 μB", "r²SCAN in the perfect crystal": "not calculated"}, "−2": {"r²SCAN at the core": "3 C at 1.81–2.23 Å, 2.0 μB, but not stable while the clean core is neutral, so the core itself may hold these carriers", "r²SCAN in the perfect crystal": "leaves electrons in a band"}}, "charge_levels": {"about": "Transitions between the charges that count, in eV above the perfect crystal's valence edge, so with no shallow, hydrogen-like ones. HSE06 has only the charges that r²SCAN makes stable, or nearly so, in or near its gap, at the core or in the crystal. The core's are given only within the window in which the clean core stays neutral, as judged by the clean array's bands and by opening a bond to trap two carriers.", "r²SCAN": {"crystal's_gap": 1.72, "in_the_perfect_crystal": {"+1/0": 0.07}, "window": [0.52, 1.72], "at_the_core": {"0/−1": 1.61}, "binding_eV_with_the_Fermi_level_at_the_window's_ends": [0.69, 0.8]}, "HSE06": {"crystal's_gap": 2.23, "in_the_perfect_crystal": {"+1/0": 0.12}, "window": [0.55, 2.23], "at_the_core": {"0/−1": 1.75}, "binding_eV_with_the_Fermi_level_at_the_window's_ends": [0.69, 1.17]}}, "by_place": {"about": "r²SCAN's binding at each unlike place that it relaxed, with the charge 0 there and in the perfect crystal.", "columns": ["x from the core's middle (Å)", "y", "the clean site's volume (% over the crystal's)", "nearest atoms", "binding (eV)"], "rows": [[-0.3, 0.6, 5.1, "4 C at 1.89–2.10 Å", 0.69], [3.0, 0.6, 6.8, "4 C at 1.90–2.05 Å", 0.47], [0.5, 0.7, 4.4, "4 C at 1.89–2.04 Å", 0.46], [-8.8, -6.9, 0.2, "4 C at 1.94–1.96 Å", 0.0, "between the dislocations"], [-1.7, -4.5, -4.6, "4 C at 1.89–1.94 Å", -0.22]]}, "structures_in_r²SCAN": {"about": "Of the main states. Atoms are given in Å from the guest, with z along the line, and at the core y normal to {111}. The crystal's nearest neighbours are 1.89 Å apart. A Löwdin charge depends on its basis, and suits only a comparison of the two places.", "clean_core": {"period_ang": 6.16, "in_6.16_ang_of_line": {"rings_of_3_4_5_or_7_atoms": {"5": 4, "7": 8}, "atoms_without_their_four_usual_neighbours": {"C bonded to 1 C and 3 Si": 4}}, "shortest_and_longest_bonds_ang": {"Si–C": [1.82, 2.01], "C–C": [1.68, 1.69]}, "least_and_greatest_bond_angle_deg": [92, 136]}, "at_the_core": {"ang_from_the_core's_middle": 0.7, "side": "away from the extra half-plane (stretched)", "clean_site's_Voronoi_volume_percent_over_the_crystal's": 5.1, "clean_site's_neighbours": {"C": 4}, "electron's_potential_energy_at_the_clean_site_over_the_far_atoms'_eV": -0.18, "nearest_atoms": "4 C at 1.89–2.10 Å", "ang_off_its_site": 0.15, "host_atoms_that_moved_over_0.3_bonds": 0, "Lowdin_charge_e": 1.1, "moment_added_to_the_cell_muB": 2.0, "guest's_Hirshfeld_moment_muB": 2.09, "atoms": ["Cr 0.00 0.00 0.00", "C 1.02 -0.79 -1.39", "C 0.39 1.94 -0.32", "C -1.86 -0.67 -0.44", "C -0.26 -0.82 1.91", "C 2.50 -0.74 -0.61", "Si -0.50 2.50 1.23", "Si -2.68 0.00 1.08", "Si 0.29 -2.61 1.34", "C -1.77 -0.77 2.51", "Si 0.46 -2.60 -1.77", "Si -0.50 2.52 -1.88", "Si 0.93 -0.01 3.04", "Si -2.51 -0.01 -2.03", "C -2.37 1.89 1.16", "Si 0.93 0.02 -3.18", "Si -2.13 -2.54 -0.38", "Si 2.24 2.52 -0.39"]}, "in_the_perfect_crystal": {"nearest_atoms": "4 C at 1.95 Å", "ang_off_its_site": 0.0, "host_atoms_that_moved_over_0.3_bonds": 0, "Lowdin_charge_e": 1.1, "moment_added_to_the_cell_muB": 2.0, "guest's_Hirshfeld_moment_muB": 1.93, "relaxation_volume_from_the_cell's_pressure_ang3": 2.9, "atoms": ["Cr 0.00 0.00 0.00", "C 0.92 -0.65 -1.59", "C 0.92 -0.65 1.59", "C -1.84 -0.65 0.00", "C 0.00 1.95 0.00", "Si 0.00 0.00 3.09", "Si 0.00 0.00 -3.09", "Si -2.68 0.00 -1.55", "Si -1.78 -2.53 0.00", "Si -2.68 0.00 1.55", "Si -0.89 2.52 -1.55", "Si -0.89 2.52 1.55", "Si 0.89 -2.53 1.54", "Si 0.89 -2.53 -1.54", "Si 1.79 2.52 0.00", "Si 2.68 0.00 1.54", "Si 2.68 0.00 -1.54"]}}, "run_times": ["r²SCAN relaxation of the host alone in the dipole's cell, with a search for lower electronic states, in our DFT code (576 atoms): 19 s on one H100.", "a search of a defect's sites and shapes, with the learned potential PET-OMat, 2 runs (576 atoms): 179 to 251 s each on 16 vCPUs (AMD EPYC).", "r²SCAN relaxation of the defect in the dipole's cell, with a search for lower electronic states, in our DFT code, 17 runs (576 atoms): 28 to 102 s each on one H100.", "relaxations with a learned potential, and not DFT, 9 runs (576 atoms): 4 to 11 s each on one shared H100.", "r²SCAN relaxation of the host after the guest has left, in the dipole's cell, with a search for lower electronic states, in our DFT code (576 atoms): 20 s on one H100.", "HSE06 single point of the defect in the dipole's cell, with a search for lower electronic states, in our DFT code, 4 runs (576 atoms): 40 to 64 s each on one H100.", "HSE06 single point of the host alone in the dipole's cell, with a search for lower electronic states, in our DFT code (576 atoms): 29 s on one H100.", "r²SCAN relaxation of carriers that the clean core traps, in the dipole's cell, with a search for lower electronic states, in our DFT code, 2 runs (576 atoms): 24 to 63 s each on one H100.", "dielectric-dependent r²SCAN hybrid single point of the defect in the dipole's cell, with a search for lower electronic states, in our DFT code (576 atoms): 81 s on one H100.", "dielectric-dependent r²SCAN hybrid single point of the host alone in the dipole's cell, with a search for lower electronic states, in our DFT code (576 atoms): 43 s on one H100.", "r²SCAN relaxation of the host alone in the perfect supercell, with a search for lower electronic states, in our DFT code (576 atoms): 245 s on 16 vCPUs (AMD EPYC).", "r²SCAN relaxation of the defect in the perfect supercell, with a search for lower electronic states, in our DFT code, 4 runs (576 atoms): 28 to 46 s each on one H100.", "HSE06 single point of the defect in the perfect supercell, with a search for lower electronic states, in our DFT code, 3 runs (576 atoms): 37 to 75 s each on one H100.", "HSE06 single point of the host alone in the perfect supercell, with a search for lower electronic states, in our DFT code (576 atoms): 29 s on one H200.", "dielectric-dependent r²SCAN hybrid single point of the defect in the perfect supercell, with a search for lower electronic states, in our DFT code (576 atoms): 49 s on one H100.", "dielectric-dependent r²SCAN hybrid single point of the host alone in the perfect supercell, with a search for lower electronic states, in our DFT code (576 atoms): 36 s on one H200."]}